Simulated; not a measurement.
{"formula": "Y2VO5", "space_group": "C2/c", "property": "band gap", "method": {"name": "HSE06, without phonons or spin–orbit coupling", "program": "dft", "known_error": "In our tests on seven magnetic oxides of Ti or V, HSE06's gap was 0.9 to 2.2 eV wider than the measured one."}, "notes": ["The least direct gap is taken within one spin.", "HSE06's band edges were sought on its k-mesh, at points where the ground state's bands lie at or near their edges, and where its own levels pointed to a narrower gap. So a place that symmetry doesn't fix is usually taken from those bands, and is only rough.", "Excitations within a partly filled d shell can absorb light far below this gap.", "Coordinates of k are in the reciprocal axes of the conventional cell.", "The remaining notes are on the crystal's structure and ground state.", "A crystal with this formula and space group has been made, but this one began from another, predicted structure, and needn't have the same arrangement of atoms.", "r²SCAN+U can choose the wrong magnetic order, or give one to a crystal that really has none.", "A U can give moments to a compound with one d electron that really has none, as it does the metal SrVO₃, and VO₂, whose ions really pair."], "caution": "The crystal's structure or ground state is in some doubt; see the notes after the results.", "structure": {"cell": {"a": 15.083, "b": 6.828, "c": 10.261, "beta": 121.76}, "sites": [["Y", "8f", 0.0326, 0.2396, 0.4558], ["Y", "8f", 0.1339, 0.1418, 0.8328], ["V", "8f", 0.1856, 0.4037, 0.3102], ["O", "8f", 0.0202, 0.1036, 0.903], ["O", "8f", 0.0781, 0.485, 0.6473], ["O", "8f", 0.1115, 0.191, 0.3084], ["O", "8f", 0.194, 0.1595, 0.6675], ["O", "8f", 0.2064, 0.4299, 0.9577]], "relaxed_in": "r²SCAN+U (U = 1 eV on V)", "starting_structure": "a calculated one from the Open Quantum Materials Database"}, "values": {"band_gap_eV": 2.78, "gap_type": "indirect, but nearly direct", "valence_top_at": "near k = (0, 0.5, 0)", "conduction_bottom_at": "zone-boundary point k = (1, 0, 0)", "least_direct_gap_eV": 2.81, "least_direct_gap_at": "near k = (0, 0.62, 0)", "sizes_of_the_largest_moments_within_atomic_spheres_μB": {"V": 0.71}}, "ground_state": {"method": "r²SCAN+U", "program": "dft", "energy_above_hull_meV_per_atom": 68, "band_gap_eV": 1.17, "magnetic_order": "ferromagnetic", "kind_of_order_is_decided_in_this_method": false}, "notes_on_the_results": {"notes": ["Both edges belong to the majority spin.", "The remaining notes are on the crystal's structure and ground state.", "The magnetic order is undecided, since the lowest states are too close to rank with confidence.", "The gap depends on the order: in r²SCAN+U and on the same k-points, another state, with opposed spins and no net moment, has a gap that is 0.10 eV wider."]}, "run_times": {"this_property": ["HSE06 single point with band energies (32 atoms, 18 k-points, bands at 6 k-points, spin-polarised): 92 s on 16 vCPUs (AMD EPYC)."]}}